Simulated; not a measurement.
{"formula": "Ba3Ta2S7", "space_group": "Cmmm", "property": "orbital make-up of the electronic states", "method": {"name": "r²SCAN+rVV10, with Löwdin's projections of the states", "program": "our DFT code", "known_error": "In our tests on 61 crystals, our DFT code and VASP agreed within 0.05 eV on a centre and 1 point on a share nine times in ten, but another choice of orbitals often changes a share by 10 to 60% of itself, and typically moves a centre by 0.1 eV, or by 0.3 for an early metal's d and 0.7 for a metal's p."}, "notes": ["Our DFT code projects the states on free atoms' orbitals, made orthogonal by Löwdin's method, and our own script averages over energy, so counts and shares are approximate.", "A shell's centre is the mean energy of the middle 80% of its filled states, over all its element's atoms, and its marks are the means around their 10% and 90% points. Its count includes its share of the bonds, so a formally empty shell has one too.", "Energies are from the Fermi level, and states are counted down to −17 eV. A shell may have gaps between its marks, so its centre is a mean and needn't be a level. Weight in a distant band can pull a mark far out, and the centre too.", "Densities of states are of both spins, and are converged to about 5%, except beside narrow peaks and in dips. Those at the Fermi level are averaged over about 0.1 eV, so beside a steep edge they take in its tail.", "The rest of the states lies in shells that aren't named, such as most elements' outer s, or in no orbital, as between the atoms. Most metals' empty p shells aren't projected on, so their neighbours' counts and shares take in part of that weight.", "The empty d shell of Ba is projected on for the shares, and not for the counts.", "The d shell of Ba is wide enough to take in part of the neighbours' states, so its weight at the Fermi level can be too high.", "These states are calculated without spin–orbit coupling, which would split Ba 5p and Ta 5d."], "caution": "The crystal's structure or ground state is in some doubt; see the notes after the results.", "structure": {"cell": {"a": 4.877, "b": 24.931, "c": 4.737}, "sites": [["Ba", "2a", 0, 0, 0], ["Ba", "4i", 0, 0.1835, 0], ["Ta", "4j", 0, 0.4015, 0.5], ["S", "2c", 0.5, 0, 0.5], ["S", "4i", 0, 0.4012, 0], ["S", "4j", 0, 0.0956, 0.5], ["S", "4j", 0, 0.3016, 0.5]], "relaxed_in": "r²SCAN+rVV10", "starting_structure": "a calculated one from the Alexandria database"}, "values": {"filled_shells": {"Ba 5p": {"electrons_per_atom": 6.0, "centre_eV": -13.96, "lower_mark_eV": -14.7, "upper_mark_eV": -13.2}, "Ta 5d": {"electrons_per_atom": 3.9, "centre_eV": null, "lower_mark_eV": null, "upper_mark_eV": -0.5}, "S 3p": {"electrons_per_atom": 4.9, "centre_eV": -3.86, "lower_mark_eV": -6.1, "upper_mark_eV": -2.0}}, "states_at_the_fermi_level_per_eV_per_atom": 0.26, "mean_states_per_eV_per_atom_in_ranges_from_the_fermi_level": {"−1.5 to 0 eV": 0.11, "−0.3 to 0 eV": 0.26, "0 to 0.3 eV": 0.23, "0 to 1.5 eV": 0.46}, "shares_at_the_fermi_level_percent": {"Ta 5d": 65, "S 3p": 22, "Ba 5d": 8, "the rest": 6}, "states_at_the_fermi_level_per_eV_per_atom_of_its_element": {"Ba 5d": 0.078, "Ta 5d": 1.0, "S 3p": 0.096}}, "ground_state": {"method": "r²SCAN+rVV10", "program": "our DFT code", "energy_above_hull_meV_per_atom": 93, "magnetic_order": "none"}, "notes_on_the_results": {"notes": ["Part of Ta 5d lies far down, among the s bands, which pull its lower mark down to −11.3 eV, and can pull its centre too, which comes out at −4.67 eV, so neither is given as a value.", "Within 1.5 eV of the Fermi level the density of states, per eV and atom and averaged over about 0.1 eV, is highest (0.70) at the upper end of that range. Within 1.5 eV of the Fermi level it is lowest (0.018) at −1.35 eV.", "The remaining notes are on the crystal's structure and ground state.", "Another structure of this formula, one from Alexandria in space group I4/mmm, lies 62 meV per atom below the crystal."]}, "run_times": {"this_property": ["Our DFT code, r²SCAN+rVV10 single point with density of states, 2 runs (12 atoms, 8×8×8 k-mesh, 14×14×14 k-mesh for the density of states): 32 to 68 s each on 16 vCPUs.", "Of these, the runs added for the analysis of the shells (methods run: r²SCAN+rVV10) used 18 vCPU-minutes.", "Of these, the runs added for the analysis of the Fermi level (methods run: r²SCAN+rVV10) used 8.5 vCPU-minutes.", "A calculation may also rest on runs that weren't added for it."]}}